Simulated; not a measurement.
{"material": "amorphous SiO₂/largely crystalline HfO₂ with an oxide layer of 50% Li and 50% Sc", "family": "dipole layers between amorphous silica and largely crystalline hafnia", "design": {"dopant": "Sc", "codopant": "Li", "share": 50}, "added_cations_1e14_per_cm2": {"Li": 3.63, "Sc": 3.63}, "method": "Learned potentials made this structure. NEP89 quenched the two films, and PET-MAD relaxed them, and then, with every mass set to 25 u, melted the middle of the stack at 5000 K, held it at 3200 K for 4.5 ps, cooled it to 1400 K in 9 ps and then to 100 K, and relaxed it. r²SCAN at 500 eV (PAW, Γ point, dipole correction) then relaxed it for up to 12 steps, towards 0.12 eV/Å. Atoms tagged 0 stayed where the potentials put them, and those tagged 2 moved as one body. The undoped stacks' and crystalline oxides' values were calculated beforehand in the DFT code, with the same PAW files. A threshold shift is the vacuum step of a blank, which is the same stack with a layer of HfO₂, less this stack's.", "check_against_measurements": "This method missed its check: for six elements, differences between mean shifts were 0.32 V off, where 0.25 was allowed and predicting no change gives 0.44. That supports a large change's direction, and not its size. The other quantities are unchecked. No measured shift was compared for Li. Measured with Sc alone, in other stacks: −0.05 V for a whole film of its oxide, with fixed charge taken out (Adachi et al., ECS Transactions 11(4), 157, 2007).", "limits": "There is no silicon channel, gate metal or fixed charge, and the layer was put at the interface by hand. The potentials have no explicit long-range electrostatics. PET-MAD's energies favour large dipoles more than r²SCAN's do, so it probably exaggerates differences between layers. The slab's free faces can set its gap. The melt's height is fixed by an assumed volume for each oxide, which the added thickness mostly repeats.", "note": "This is one small glass. Its step scatters from glass to glass by 0.6 to 1.2 V, depending on the layer, so only the mean of many is a prediction. A state's shares are as the DFT code divides it among the atoms, and another division would give other shares.", "zero_of_the_shifts": "The blank only adds HfO₂ to HfO₂, which should shift nothing, yet its vacuum step lies 0.26 ± 0.05 V from that of the stack with no layer, for an unknown cause. So the zero of these shifts is unsure by about that much, and those from the blank were mostly more negative than the measured ones.", "threshold_shift_of_all_cells_V": {"mean": -0.654, "standard_error": 0.082, "cells": 128, "mean_from_the_stack_with_no_layer": -0.389}, "r2SCAN": {"vacuum_step_hafnia_less_silica_eV": -0.941, "slab_gap_eV": 4.211, "highest_filled_state_shares": {"O": 0.93, "Si": 0.03, "Hf": 0.0, "Li": 0.03, "Sc": 0.02}, "lowest_empty_state_shares": {"O": 0.4, "Si": 0.0, "Hf": 0.6, "Li": 0.0, "Sc": 0.0}, "threshold_shift_V": -0.476, "largest_force_left_eV_per_angstrom": 0.095, "dopants": {"Li": {"effective_coordination_number": 2.58, "oxygen_bond_angstrom": 1.928, "share_of_its_oxygens_on_Si": 0.89, "share_of_its_oxygens_on_Hf": 0.0}, "Sc": {"effective_coordination_number": 4.22, "oxygen_bond_angstrom": 2.046, "share_of_its_oxygens_on_Si": 0.67, "share_of_its_oxygens_on_Hf": 0.47}}, "Si_O_Si_bridges": 40, "oxygens_on_one_Si": 16, "O_O_bonds": 0}, "structure_from_the_learned_potentials": {"cell_angstrom": [10.5, 10.5, 28.0], "elements": "O O O O O O Si O O O O O Si Si O O Si O O Si O O Si Si O O O Si O Si Si O O O O O Si O O O Si O O Si Si Si O Si Si Si Si Si O O Si Si O O O O O Si O O Si O O O O O O O Hf O Hf Hf O Hf Hf Hf O Hf O O O O O O O Hf Hf O Hf Hf O O O O Hf O O O Hf O O O O Hf O O O O O Hf O O O Hf Hf Hf O Hf O O O Hf Hf O O O O O O O O O O Hf Hf O O O Hf O Li O O O Li Sc Sc O O Li Sc O O Li Sc O", "tags": "1101110100001111010000111111010101100110101000101111100111111001100000012111212122221221212121112122112121121112211121111222212211221222212111221111111111111111", "positions_angstrom": [[9.22, 3.537, 11.196], [2.934, 6.249, 13.295], [5.738, 10.232, 6.218], [3.612, 9.734, 17.207], [1.511, 5.068, 11.286], [4.205, 0.57, 10.768], [6.43, 6.566, 7.446], [2.119, 7.71, 11.511], [1.25, 0.537, 7.331], [0.655, 1.933, 5.21], [3.642, 8.702, 6.656], [6.142, 5.999, 8.968], [5.661, 2.883, 12.889], [5.033, 6.68, 9.98], [10.067, 1.311, 8.988], [5.37, 9.532, 12.634], [0.728, 7.141, 7.847], [2.232, 1.768, 9.399], [9.621, 7.134, 5.3], [8.644, 1.46, 8.185], [10.139, 5.967, 7.604], [3.02, 0.403, 5.538], [2.656, 6.12, 11.708], [10.193, 0.337, 12.017], [8.952, 9.21, 15.699], [8.728, 0.91, 11.512], [8.936, 5.914, 15.392], [10.403, 6.18, 14.633], [0.461, 9.756, 5.105], [7.457, 8.684, 16.0], [0.999, 1.764, 8.367], [4.015, 5.802, 10.866], [2.16, 6.698, 7.194], [0.811, 7.484, 9.422], [6.705, 2.7, 11.651], [4.944, 6.432, 6.731], [1.363, 0.512, 5.714], [7.817, 2.32, 9.316], [6.619, 8.33, 14.676], [7.773, 0.113, 7.959], [3.24, 0.461, 9.491], [8.379, 9.39, 5.788], [7.064, 6.075, 12.896], [7.14, 9.61, 6.845], [4.124, 10.233, 6.595], [3.674, 7.267, 7.366], [2.867, 10.226, 12.985], [10.28, 2.947, 6.195], [1.354, 8.655, 10.417], [6.778, 9.342, 13.368], [10.355, 9.301, 14.848], [8.154, 2.346, 10.953], [7.822, 8.589, 12.404], [0.056, 8.493, 7.251], [9.87, 8.713, 5.798], [4.253, 0.18, 12.374], [0.205, 9.564, 11.101], [8.608, 6.592, 10.796], [4.829, 1.513, 13.126], [1.191, 5.535, 15.472], [0.677, 1.61, 12.078], [9.252, 5.818, 6.248], [8.962, 2.128, 6.733], [6.015, 7.51, 10.93], [7.433, 7.132, 11.707], [9.746, 4.379, 5.604], [3.961, 7.389, 8.962], [6.796, 8.162, 7.509], [7.65, 5.815, 6.653], [4.055, 0.388, 8.089], [0.745, 3.134, 7.511], [2.35, 9.62, 9.613], [5.215, 6.671, 21.365], [10.37, 4.428, 17.27], [5.179, 0.477, 17.665], [8.751, 5.734, 17.555], [5.214, 2.787, 22.838], [7.038, 8.481, 18.85], [3.464, 4.083, 22.468], [1.869, 0.436, 17.356], [1.715, 2.788, 22.841], [6.966, 9.334, 22.466], [10.465, 0.304, 21.08], [6.964, 2.833, 20.884], [7.365, 7.414, 17.035], [5.217, 8.039, 22.836], [5.214, 10.479, 22.89], [1.565, 9.462, 18.696], [3.462, 2.832, 20.883], [1.64, 5.731, 17.588], [3.464, 9.334, 22.466], [3.353, 6.943, 17.277], [6.962, 4.083, 22.468], [10.399, 2.946, 18.775], [5.272, 9.521, 19.095], [1.676, 4.222, 19.004], [3.464, 0.305, 21.076], [6.689, 1.936, 17.006], [8.712, 6.669, 21.366], [10.468, 8.084, 20.88], [1.75, 6.974, 19.269], [8.697, 1.81, 19.195], [10.465, 9.331, 22.467], [1.734, 1.631, 19.22], [3.466, 5.556, 21.079], [3.528, 1.716, 17.225], [5.256, 1.694, 19.25], [1.714, 6.669, 21.364], [9.304, 2.595, 14.897], [8.623, 6.941, 19.256], [5.117, 5.57, 15.369], [8.715, 8.038, 22.837], [8.714, 10.48, 22.895], [7.023, 3.115, 18.739], [1.811, 3.255, 14.069], [0.972, 9.948, 15.815], [10.465, 2.831, 20.886], [7.629, 1.76, 15.21], [10.376, 8.363, 18.866], [3.363, 3.087, 18.739], [10.118, 10.223, 13.544], [5.216, 1.42, 21.365], [3.466, 8.082, 20.881], [1.714, 5.229, 22.891], [5.214, 5.229, 22.893], [5.001, 5.596, 17.39], [1.714, 1.419, 21.368], [8.716, 2.789, 22.841], [8.761, 9.465, 18.773], [8.674, 4.273, 19.002], [8.711, 5.229, 22.894], [6.963, 5.555, 21.078], [3.278, 4.432, 17.027], [6.968, 8.084, 20.88], [1.714, 8.038, 22.835], [6.967, 0.307, 21.078], [1.715, 10.479, 22.893], [3.484, 8.322, 18.726], [10.463, 4.083, 22.47], [0.222, 7.774, 14.367], [5.289, 6.971, 19.028], [6.698, 9.78, 16.925], [8.716, 1.421, 21.369], [10.462, 5.556, 21.08], [10.258, 6.273, 11.551], [0.545, 1.975, 17.02], [10.459, 7.044, 17.38], [6.984, 4.752, 17.126], [8.504, 4.962, 10.039], [3.386, 4.735, 14.428], [0.501, 3.655, 12.288], [6.658, 3.175, 14.225], [4.619, 4.069, 13.016], [1.999, 1.347, 13.408], [0.466, 3.361, 15.55], [5.141, 4.154, 18.833], [7.266, 0.235, 14.047], [2.597, 8.362, 13.331], [6.943, 5.315, 14.612], [10.282, 5.315, 13.287]]}, "structure_after_r2SCAN": {"cell_angstrom": [10.5, 10.5, 28.0], "elements": "O O O O O O Si O O O O O Si Si O O Si O O Si O O Si Si O O O Si O Si Si O O O O O Si O O O Si O O Si Si Si O Si Si Si Si Si O O Si Si O O O O O Si O O Si O O O O O O O Hf O Hf Hf O Hf Hf Hf O Hf O O O O O O O Hf Hf O Hf Hf O O O O Hf O O O Hf O O O O Hf O O O O O Hf O O O Hf Hf Hf O Hf O O O Hf Hf O O O O O O O O O O Hf Hf O O O Hf O Li O O O Li Sc Sc O O Li Sc O O Li Sc O", "tags": "1101110100001111010000111111010101100110101000101111100111111001100000012111212122221221212121112122112121121112211121111222212211221222212111221111111111111111", "positions_angstrom": [[9.178, 3.55, 11.188], [2.908, 6.268, 13.266], [5.738, 10.232, 6.218], [3.597, 9.722, 17.163], [1.513, 5.086, 11.229], [4.199, 0.583, 10.766], [6.43, 6.566, 7.446], [2.126, 7.728, 11.484], [1.25, 0.537, 7.331], [0.655, 1.933, 5.21], [3.642, 8.702, 6.656], [6.142, 5.999, 8.968], [5.617, 2.901, 12.85], [5.035, 6.69, 9.974], [10.069, 1.307, 8.984], [5.334, 9.53, 12.624], [0.728, 7.141, 7.847], [2.237, 1.779, 9.389], [9.621, 7.134, 5.3], [8.644, 1.46, 8.185], [10.139, 5.967, 7.604], [3.02, 0.403, 5.538], [2.653, 6.133, 11.677], [10.163, 0.348, 11.993], [8.931, 9.184, 15.651], [8.692, 0.915, 11.494], [8.95, 5.903, 15.337], [10.404, 6.19, 14.573], [0.461, 9.756, 5.105], [7.435, 8.67, 15.949], [0.999, 1.764, 8.367], [4.028, 5.81, 10.862], [2.16, 6.698, 7.194], [0.798, 7.496, 9.418], [6.659, 2.711, 11.607], [4.944, 6.432, 6.731], [1.363, 0.512, 5.714], [7.814, 2.333, 9.298], [6.594, 8.324, 14.626], [7.773, 0.113, 7.959], [3.238, 0.47, 9.487], [8.379, 9.39, 5.788], [7.059, 6.094, 12.854], [7.14, 9.61, 6.845], [4.124, 10.233, 6.595], [3.674, 7.267, 7.366], [2.842, 10.252, 12.974], [10.28, 2.947, 6.195], [1.342, 8.673, 10.407], [6.753, 9.357, 13.34], [10.327, 9.3, 14.806], [8.121, 2.353, 10.938], [7.808, 8.619, 12.375], [0.056, 8.493, 7.251], [9.87, 8.713, 5.798], [4.235, 0.194, 12.369], [0.181, 9.572, 11.084], [8.59, 6.626, 10.761], [4.825, 1.514, 13.131], [1.185, 5.545, 15.414], [0.646, 1.619, 12.04], [9.252, 5.818, 6.248], [8.962, 2.128, 6.733], [6.005, 7.549, 10.907], [7.423, 7.166, 11.682], [9.746, 4.379, 5.604], [3.961, 7.389, 8.962], [6.796, 8.162, 7.509], [7.65, 5.815, 6.653], [4.055, 0.388, 8.089], [0.745, 3.134, 7.511], [2.337, 9.636, 9.605], [5.21, 6.68, 21.302], [10.368, 4.424, 17.22], [5.168, 0.468, 17.611], [8.752, 5.726, 17.502], [5.209, 2.796, 22.775], [7.019, 8.473, 18.793], [3.46, 4.093, 22.405], [1.863, 0.428, 17.298], [1.71, 2.797, 22.778], [6.961, 9.344, 22.403], [10.46, 0.314, 21.017], [6.96, 2.843, 20.821], [7.358, 7.392, 16.972], [5.212, 8.049, 22.773], [5.21, 10.489, 22.827], [1.541, 9.46, 18.634], [3.458, 2.842, 20.82], [1.635, 5.729, 17.538], [3.46, 9.343, 22.403], [3.347, 6.936, 17.218], [6.958, 4.093, 22.405], [10.393, 2.941, 18.712], [5.259, 9.525, 19.047], [1.674, 4.224, 18.948], [3.46, 0.315, 21.013], [6.69, 1.925, 16.951], [8.708, 6.679, 21.303], [10.463, 8.093, 20.817], [1.745, 6.977, 19.206], [8.698, 1.808, 19.126], [10.46, 9.34, 22.404], [1.735, 1.627, 19.156], [3.461, 5.565, 21.016], [3.524, 1.707, 17.158], [5.252, 1.695, 19.186], [1.71, 6.679, 21.301], [9.261, 2.624, 14.858], [8.615, 6.937, 19.195], [5.105, 5.56, 15.31], [8.71, 8.048, 22.774], [8.71, 10.49, 22.832], [7.02, 3.112, 18.67], [1.769, 3.274, 14.005], [0.94, 9.943, 15.777], [10.461, 2.84, 20.823], [7.588, 1.788, 15.145], [10.355, 8.362, 18.801], [3.357, 3.082, 18.67], [10.082, 10.238, 13.515], [5.211, 1.43, 21.302], [3.461, 8.092, 20.818], [1.71, 5.238, 22.828], [5.21, 5.239, 22.83], [4.992, 5.586, 17.322], [1.71, 1.429, 21.305], [8.711, 2.798, 22.778], [8.737, 9.456, 18.705], [8.67, 4.269, 18.947], [8.706, 5.239, 22.831], [6.958, 5.565, 21.015], [3.263, 4.421, 16.954], [6.964, 8.094, 20.817], [1.71, 8.047, 22.772], [6.962, 0.317, 21.015], [1.711, 10.488, 22.83], [3.473, 8.315, 18.661], [10.459, 4.093, 22.407], [0.213, 7.785, 14.309], [5.283, 6.968, 18.959], [6.661, 9.755, 16.863], [8.712, 1.43, 21.306], [10.458, 5.565, 21.017], [10.253, 6.299, 11.486], [0.557, 1.984, 16.959], [10.453, 7.035, 17.326], [6.985, 4.737, 17.054], [8.412, 4.967, 10.088], [3.353, 4.747, 14.396], [0.489, 3.676, 12.24], [6.619, 3.214, 14.17], [4.536, 4.052, 12.948], [1.972, 1.378, 13.368], [0.439, 3.373, 15.5], [5.131, 4.151, 18.761], [7.24, 0.251, 14.008], [2.604, 8.371, 13.309], [6.949, 5.34, 14.579], [10.282, 5.342, 13.219]]}, "run_times": ["melt and quench of 2 cells with the learned potential PET-MAD, 64 runs (160 atoms): 2,253 to 5,041 s each on 4 vCPUs (AMD EPYC, Intel Xeon).", "r²SCAN relaxation, 128 runs (160 atoms): 98 to 742 s each on 16 vCPUs (AMD EPYC, Intel Xeon).", "HSE06 single point, 4 runs (160 atoms): 437 to 565 s each on 16 vCPUs (AMD EPYC)."]}